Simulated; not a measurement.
{"formula": "C11H12O3", "space_group": "P2_1", "property": "Bader charges", "method": {"name": "r²SCAN+rVV10, with Bader's analysis of the density", "program": "our DFT code", "known_error": "In our tests on over 100 crystals, our DFT code's and VASP's mean charges of an element differed by 0.01 e in the median, and by about 0.3 e at most, in perchlorates, where our DFT code's match a calculation with all the electrons."}, "notes": ["Sites are numbered by element in the order of the structure's list, and are given only where an element's atoms differ by 0.05 e or more.", "A Bader charge is not an oxidation state: in a salt it's usually smaller, and in an alloy it also counts how the atoms share the space.", "Our own script averages the atoms' charges, and gives any maximum of the density on a bond between two like atoms of a non-metal or metalloid to those atoms.", "The remaining notes are on the crystal's structure and ground state.", "In a crystal of molecules, the gap in r²SCAN+rVV10 was typically 35 to 45% narrower than by G₀W₀ in our tests."], "values": {"mean_charges_e": {"C": 0.27, "H": 0.05, "O": -1.19}, "charges_of_unlike_sites_e": {"C1": -0.12, "C2": 0.41, "C3": 1.04, "C4": 1.59, "C5": -0.02, "C6": 0.06, "C7": -0.05, "C8": 0.07, "C9": 0.0, "C10": -0.02, "C11": -0.02, "H1": 0.09, "H2": 0.11, "H3": 0.02, "H4": 0.08, "H5": 0.08, "H6": 0.03, "H7": 0.01, "H8": 0.02, "H9": 0.03, "H10": 0.08, "H11": 0.04, "H12": 0.05, "O1": -1.12, "O2": -1.24, "O3": -1.2}, "mean_basin_volumes_Å3": {"C": 7.9, "H": 6.6, "O": 17.9}}, "structure": {"cell": {"a": 6.765, "b": 7.692, "c": 8.489, "beta": 92.93}, "sites": [["C", "2a", 0.0095, 0, 0.2415], ["C", "2a", 0.0176, 0.265, 0.3991], ["C", "2a", 0.1128, 0.643, 0.7046], ["C", "2a", 0.1496, 0.4859, 0.2573], ["C", "2a", 0.1832, 0.0441, 0.1377], ["C", "2a", 0.2177, 0.2298, 0.0834], ["C", "2a", 0.2206, 0.0244, 0.3094], ["C", "2a", 0.2328, 0.2095, 0.3765], ["C", "2a", 0.2804, 0.3305, 0.2386], ["C", "2a", 0.3665, 0.2289, 0.524], ["C", "2a", 0.3763, 0.2375, 0.9629], ["H", "2a", 0.0262, 0.7558, 0.4791], ["H", "2a", 0.0561, 0.3734, 0.7788], ["H", "2a", 0.0801, 0.2836, 0.03], ["H", "2a", 0.2171, 0.9385, 0.0589], ["H", "2a", 0.3025, 0.9179, 0.364], ["H", "2a", 0.3204, 0.1387, 0.6141], ["H", "2a", 0.3321, 0.1582, 0.8604], ["H", "2a", 0.3601, 0.3607, 0.5718], ["H", "2a", 0.3984, 0.3705, 0.9223], ["H", "2a", 0.4356, 0.3683, 0.2383], ["H", "2a", 0.5193, 0.2006, 0.4975], ["H", "2a", 0.517, 0.1879, 0.0132], ["O", "2a", -0.0028, 0.4436, 0.35], ["O", "2a", 0.1607, 0.6294, 0.2016], ["O", "2a", 0.2903, 0.6617, 0.7284]], "relaxed_in": "r²SCAN+rVV10", "starting_structure": "a measured one from the Crystallography Open Database"}, "ground_state": {"method": "r²SCAN+rVV10", "program": "our DFT code", "energy_above_hull_meV_per_atom": 202, "magnetic_order": "none"}, "run_times": {"this_property": ["Our DFT code, r²SCAN+rVV10 single point with Bader charges (52 atoms, 96 k-points): 29 s on 16 vCPUs (AMD EPYC)."]}}